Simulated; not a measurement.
{"formula": "La2MgAg3Al4", "space_group": "P-4m2", "property": "optical response and colour of a metal", "method": {"name": "r²SCAN", "program": "dft", "known_error": "In our tests on 21 metals, its reflectance near 633 nm missed the measured one by 4 percentage points in the median, but by 19 to 28 in copper, TiN and AuAl₂, and in an earlier test by 38 in VN."}, "notes": ["The spectrum is that of independent particles, without local fields or spin–orbit coupling. The free electrons' damping isn't calculated, but taken as 0.1 eV. The transitions between bands are smeared by 0.1 eV, and their lifetimes, which would smooth peaks and dips, are left out.", "A reflectance is a flat surface's at normal incidence, and the colour is that of its mirror reflection in daylight. They and ε are means over polarisations. The film is free-standing and has that mean ε, and the sunlight is AM1.5G. The sphere is far smaller than the wavelength, and a value for a range is a mean over photon energy. The dip is the lowest clear local minimum from 390 to 750 nm, and its place is only rough.", "r²SCAN puts the filled d bands of Ag too high, so any transitions from them begin too low, in a true metal by some tenths of an eV. r²SCAN misplaces the f levels of La, so the transitions from or to them are unreliable.", "The lowest plasmon is taken as the first energy at which ε₁ rises through zero with an ε₂ under 2, or under 5 if that zero is sharp. The strongest peak of energy loss can lie far higher. Over 8 eV ε₁ often grazes zero, so the plasmon can be many eV wide, and another zero could have counted. Its energy hasn't been tested against measurement."], "values": {"unscreened_plasma_energy_of_free_electrons_eV": 4.46, "least_unscreened_plasma_energy_over_polarisations_eV": 3.77, "polarisation_of_plasmon_and_onset": "across c", "lowest_plasmon_eV": 11.84, "interband_onset_eV": null, "reflectance_percent": {"450 nm": 53, "550 nm": 51, "633 nm": 55, "650 nm": 54}, "permittivity_at_633_nm": {"ε1": -2.4, "ε2": 18}, "dip_in_reflectance": {"wavelength_nm": 520, "reflectance_percent": 50}, "interband_ε2": {"0.5 eV": 60, "0.75 eV": 36, "1 eV": 25, "1.25 eV": 19, "1.5 eV": 14, "2 eV": 17, "3 eV": 9.2, "5 eV": 7.0}, "plasmonic_quality_−ε1/ε2_at_633_nm": 0.13, "colour_CIELAB": {"L*": 78, "a*": 3, "b*": 0, "C*": 3}, "sunlight_absorbed_by_an_opaque_piece_percent": 40, "daylight_through_a_10_nm_film_percent": 29, "width_of_hyperbolic_range_eV": 0.0, "absorption_of_a_small_sphere_in_water_um2_per_um3": {"400 to 700 nm": 21, "700 to 1350 nm": 7.4}, "mean_interband_ε2_from_800_to_2500_nm": 28}, "structure": {"cell": {"a": 4.431, "c": 11.16}, "sites": [["La", "2g", 0, 0.5, 0.2565], ["Mg", "1a", 0, 0, 0], ["Ag", "1b", 0.5, 0.5, 0], ["Ag", "2g", 0, 0.5, 0.6259], ["Al", "1c", 0.5, 0.5, 0.5], ["Al", "1d", 0, 0, 0.5], ["Al", "2g", 0, 0.5, 0.8546]], "relaxed_in": "r²SCAN", "starting_structure": "a calculated one from the Alexandria database"}, "ground_state": {"method": "r²SCAN", "program": "dft", "energy_above_hull_meV_per_atom": 58, "magnetic_order": "none"}, "notes_on_the_results": {"notes": ["The free electrons' plasma energy is 4.46 eV (4.8 across c and 3.8 along c). The plasmon is given for light polarised across c, where the crystal conducts best. That polarisation's ε₁ first rises through zero at 1.78 eV, but with an ε₂ of 18 that is too damped to count as a plasmon. The lowest zero that is sharp, or has little loss, is the plasmon at 11.84 eV.", "Up to 8 eV, the mean ε₂ of the transitions between bands has a local peak of 10 at 4.4 eV. For light polarised across c, the ε₂ of the transitions between bands is already over 1 at 0.3 eV, the lowest energy that is looked at, so no onset is given. A clear window, in which it stays under 1 just above the plasmon, is looked for only where the plasmon lies under 5 eV.", "At 633 nm, depending on the polarisation, it reflects 57% across c and 50% along c, a contrast of 6 points by the unrounded values.", "The absorption of a small sphere of it in water has no strong, clear peak between 0.5 and 5 eV, but rises to 76 μm² per μm³ by 5 eV. The sphere's plasmon needs ε₁ near −3.5 and a small ε₂.", "From 3.92 eV to 4.19 eV, ε₁ is negative for one polarisation and positive for another, and that is the widest of several such stretches. But to count as hyperbolic it has to be larger in size than ε₂ in both, and no such range is 0.05 eV wide. Within that stretch it comes nearest at 4.08 eV, where ε is −0.54 + 9.5i across c and 0.41 + 9.7i along c."]}, "run_times": {"this_property": ["r²SCAN single point with independent-particle optics (10 atoms, 294 k-points, 147-point k-mesh for the optics, 140 bands, k·p interpolation between the k-points): 73 s on 4 vCPUs (AMD EPYC)."]}}